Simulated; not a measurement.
{"formula": "In2S3", "space_group": "Cc", "property": "band gap", "method": {"name": "HSE06, without phonons or spin–orbit coupling, but for the values that name the coupling", "program": "dft", "known_error": "In our tests on 150 semiconductors to which it gave 1 to 4 eV, HSE06 missed the measured gap by 0.3 eV on average, and was up to about 1 eV too narrow in ionic ones."}, "values": {"band_gap_eV": 2.13, "gap_type": "direct", "valence_top_at": "Γ", "conduction_bottom_at": "Γ", "least_direct_gap_eV": 2.13, "band_gap_with_spin_orbit_eV": 2.13}, "measured": ["Measured on In2S3 (beta, tetragonal, I41/amd): band gap 2.0 eV (single crystal, optical absorption).", "Measured on In2S3 (β, I41/amd): band gap 2.0 eV (direct).", "Measured on In2S3 (β, I41/amd): band gap 2.0 eV.", "Measured on In2S3 (β, I41/amd): smallest direct gap 2.03 eV (300 K, optical).", "Measured on In2S3 (β, tetragonal, spinel type, I41/amd): smallest direct gap 2.03 eV."], "structure": {"cell": {"a": 6.851, "b": 11.776, "c": 6.816, "beta": 109.52}, "sites": [["In", "4a", 0, 0.083, 0], ["In", "4a", 0.0281, 0.2594, 0.5038], ["S", "4a", 0.1298, 0.4236, 0.354], ["S", "4a", 0.1426, 0.2602, 0.8926], ["S", "4a", 0.167, 0.0824, 0.3885]], "relaxed_in": "r²SCAN+rVV10", "starting_structure": "a calculated one from the Alexandria database"}, "ground_state": {"method": "r²SCAN+rVV10", "program": "dft", "energy_above_hull_meV_per_atom": 67, "band_gap_eV": 1.52, "magnetic_order": "none"}, "notes_on_the_results": {"notes": ["Spin–orbit coupling doesn't change the gap in r²SCAN on this structure, and so is taken not to change HSE06's.", "The remaining notes are on the crystal's structure and ground state.", "The crystal lies 67 meV per atom above another structure of this formula, a measured one (COD 4000813) in space group I4_1/amd."]}, "run_times": {"this_property": ["HSE06 single point with band energies (10 atoms, 36 k-points, bands at 2 k-points): 20 s on 16 vCPUs (AMD EPYC).", "r²SCAN single point, 2 runs (10 atoms): 9 s (32 k-points) and 15 s (160 k-points) on 4 vCPUs (AMD EPYC).", "r²SCAN single point with band energies, 2 runs (10 atoms, 32 k-points): 10 s (bands at 5 k-points) and 18 s (bands at 68 k-points) on 4 vCPUs (AMD EPYC).", "r²SCAN+SOC single point with band energies (10 atoms, 32 k-points, with a search for the band edges over many further k-points): 31 s on 16 vCPUs (AMD EPYC).", "Together these used 17 vCPU-minutes.", "Of these, the runs added for a study of the band edges with spin–orbit coupling (methods run: r²SCAN, r²SCAN+SOC) used 12 vCPU-minutes.", "A calculation may also rest on runs that weren't added for it."]}}